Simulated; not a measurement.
{"title": "Electromigration barriers: the Ti vacancy on TiSi(010)", "crystal": {"formula": "TiSi", "structure": "FeB type", "space group": "Pnma (62)", "r²SCAN conventional cell's edges in Å, and its angles": [6.506, 3.631, 4.99, 90.0, 90.0, 90.0]}, "face": "An ideal cut, bare and relaxed, with no search for a reconstruction or segregation. It has Si and Ti outermost.", "method": "Plane-wave PAW DFT, in a periodic slab of 96 atoms, 9.2 Å thick, with its lowest layers held, about 15 Å of vacuum and a dipole correction, at the perfect crystal's lattice at 0 K, with no spin–orbit coupling or zero-point energy. The learned potential PET-MAD proposed the starting structures, and gives none of the values. Structures and vibrations are r²SCAN's, without spin, with 0.25 eV of Gaussian smearing and k-points about 0.24 Å⁻¹ apart. Energies are single points on an interpolated mesh that is twice as fine, extrapolated from 0.15 eV of smearing to none, each with a search for lower electronic and magnetic states at 0.26 Å⁻¹. PBEsol and RPBE take those structures, scaled to their own volumes of the crystal. The smooth cutoff's middle is 360 eV in r²SCAN and 360 eV in the others.", "lab_check": "This method missed its lab check. The main method differed from 11 measured barriers of a metal's own adatom, on faces of Al, Cu, Ir, Rh and W, by 22% on average (9 too high), and gave no value for 1 more. Our limit for passing is 20%. Vacancies, formation energies and compounds' faces are unchecked.", "our_tests": "In r²SCAN, on pure metals, larger slabs moved 47 defects' easiest barriers on average by 5% of their mean size (0.29 eV at most, and 8 by over 10%), their formation energies by 10% (0.22 eV, and 22), and 39 activation energies by 4% (0.28 eV, and 7). Denser k-points moved barriers and activation energies by under 1% on average, and δD's prefactor by up to twofold. Compounds' faces weren't tested so. A search can miss a lower form or route. ", "about": "As this defect travels it carries 1 Ti atom the other way. A migration barrier is the highest saddle of the lowest route found on which the defect advances without end, over the lowest form that has the same atoms, which needn't lie on that route. How much it carries depends on its number too, so the activation energy adds its formation energy, with atoms taken from or given to the bulk. That is an effective energy at 300 °C, with the chemical potentials that the bulk's single defects set at the exact composition. δD is its number per area in equilibrium, with its vibrations' entropy, times its diffusion coefficient and an atom's volume, on a terrace with no steps or thermal expansion. Neither δD nor the activation energy is given where it forms for under 0.15 eV in this slab, since a face with so cheap a defect wouldn't stay as it was cut. Rates are from classical harmonic transition-state theory, with the forms in equilibrium with each other, and are poor for barriers under about 0.15 eV. All methods use r²SCAN's vibrations of all the free atoms, in which any mode under 1.0 THz counts as that, but for a saddle's unstable one. Diffusion is that of a walk on the listed hops. A hop with no prefactor of its own takes that of r²SCAN's limiting one, and a form with no vibrations of its own takes the entropy of r²SCAN's lowest. The walk's count of parallel paths can be threefold off. The temperatures stand for a working chip, an accelerated test and the hottest step in making its wiring, at zero pressure. The current's force isn't calculated here. Lengths are in Å, volumes in Å³, charges in e and moments in μB. Bader charges are rough, and are left out where the program found their basins unstable.", "search": {"about": "The potential tried hops of near atoms of either element into an empty site, and of two in a chain where one alone fell back. The defect had to stay within about 5 Å across, with at most three further misplaced atoms or empty sites, and no deeper than 1.6 Å. That width left out its displaced neighbours. A second search, from another seed, went on from the first. It sought no saddle over 7 eV. r²SCAN screened the likely hops by single points, and refined the lowest routes by climbing-image elastic bands.", "on the potential": {"forms": 48, "elastic bands": 192}, "in r²SCAN": {"single points": 25, "relaxations": 4, "elastic bands": 5}}, "supercell": [[9.9791, -6.5063, 0.0], [9.9791, 6.5063, 0.0], [0.0, 0.0, 24.0]], "top layers of the clean face, in r²SCAN": {"Si": {"mean Bader charge": -1.13, "mean moment": 0.0}, "Ti": {"mean Bader charge": 1.23, "mean moment": 0.0}}, "forms, with energies over each method's lowest": [{"form": 1, "energy, eV": {"r²SCAN": 0.0, "PBEsol": 0.0, "RPBE": 0.0}, "in r²SCAN": {"parts": [{"part": "Ti vacancy", "site's depth under the top": 0.3, "neighbours": {"Si": "2 at 2.26, 1 at 2.70, 1 at 2.73, 1 at 2.80", "Ti": "1 at 3.04, 1 at 3.10, 1 at 3.25"}, "neighbours in the perfect cell": {"Si": "2 at 2.50, 2 at 2.64, 1 at 2.67", "Ti": "1 at 3.02, 1 at 3.08, 1 at 3.16"}, "neighbours' mean Bader charges": {"Si": -0.95, "Ti": 1.27}}], "structure": {"elements, in order": "Si24Ti24Si24Ti23", "positions": [[14.2464, -2.967, 6.5], [3.2169, 0.2862, 6.5], [10.7012, -3.5393, 8.3157], [11.7516, -0.2862, 8.3157], [14.2464, -2.967, 10.1314], [3.2169, 0.2862, 10.1314], [9.2569, 3.5393, 6.5], [8.2065, 0.2862, 6.5], [5.7117, 2.967, 8.3157], [16.7412, -0.2862, 8.3157], [9.2569, 3.5393, 10.1314], [8.2065, 0.2862, 10.1314], [14.2464, 3.5393, 6.5], [13.196, 0.2862, 6.5], [10.7012, 2.967, 8.3157], [1.7726, -0.2862, 8.3157], [14.2464, 3.5393, 10.1314], [13.196, 0.2862, 10.1314], [9.2569, -2.967, 6.5], [18.1855, 0.2862, 6.5], [5.7117, -3.5393, 8.3157], [6.7621, -0.2862, 8.3157], [9.2569, -2.967, 10.1314], [18.1855, 0.2862, 10.1314], [11.8336, -2.1087, 6.5], [10.6193, -5.3618, 6.5], [13.1141, -4.3977, 8.3157], [14.3284, -1.1445, 8.3157], [11.8336, -2.1087, 10.1314], [10.6193, -5.3618, 10.1314], [6.8441, 4.3976, 6.5], [5.6298, 1.1445, 6.5], [8.1245, 2.1086, 8.3157], [9.3388, 5.3618, 8.3157], [6.8441, 4.3976, 10.1314], [5.6298, 1.1445, 10.1314], [11.8336, 4.3976, 6.5], [10.6193, 1.1445, 6.5], [13.1141, 2.1086, 8.3157], [4.3493, -1.1445, 8.3157], [11.8336, 4.3976, 10.1314], [10.6193, 1.1445, 10.1314], [6.8441, -2.1087, 6.5], [15.6088, 1.1445, 6.5], [8.1245, -4.3977, 8.3157], [9.3388, -1.1445, 8.3157], [6.8441, -2.1087, 10.1314], [15.6088, 1.1445, 10.1314], [10.7112, -3.5415, 11.9527], [11.7481, -0.2868, 11.9538], [14.1745, -3.1597, 13.8766], [3.1926, 0.4909, 13.8652], [10.4573, -3.5252, 15.6479], [11.9121, -0.2513, 15.6796], [5.6798, 2.9827, 11.9608], [16.7251, -0.28, 11.9354], [9.2739, 3.5472, 13.7423], [8.2124, 0.2727, 13.7411], [5.6734, 3.1009, 15.6637], [16.8907, -0.256, 15.654], [10.7021, 2.967, 11.9421], [1.8116, -0.2535, 11.9735], [14.2502, 3.5447, 13.7448], [13.1831, 0.2596, 13.7529], [10.5429, 3.0441, 15.6693], [1.923, -0.3042, 15.6691], [5.7057, -3.5301, 11.9481], [6.7588, -0.2875, 11.9452], [9.2305, -2.9682, 13.7308], [18.1504, 0.2843, 13.7307], [5.5187, -3.4938, 15.684], [6.9315, -0.2428, 15.6721], [13.1138, -4.3944, 11.9025], [14.3206, -1.181, 11.9743], [11.8052, -2.0984, 13.8202], [10.5723, -5.3373, 13.8061], [14.3991, -1.1839, 15.4102], [8.1093, 2.1085, 11.9511], [9.3588, 5.3767, 11.9463], [6.8579, 4.4228, 13.7463], [5.6913, 1.1534, 13.7691], [8.0546, 2.1274, 15.4136], [9.4219, 5.4197, 15.4104], [13.1087, 2.1007, 11.9534], [4.3339, -1.1316, 11.9706], [11.8551, 4.4035, 13.7576], [10.6107, 1.1646, 13.8111], [13.0317, 2.1233, 15.4054], [4.3958, -1.0985, 15.4008], [8.1183, -4.4015, 11.9407], [9.3428, -1.1501, 11.9442], [6.828, -2.0878, 13.8033], [15.5833, 1.1597, 13.8009], [8.0071, -4.3735, 15.406], [9.4183, -1.1464, 15.4228]]}}}, {"form": 2, "energy, eV": {"r²SCAN": 0.34, "PBEsol": 0.37, "RPBE": 0.33}, "in r²SCAN": {"parts": [{"part": "Ti vacancy", "site's depth under the top": 0.3}], "other atoms far off any site, with that distance": [["Si", 1.75]]}}, {"form": 3, "energy, eV": {"r²SCAN": 0.51, "PBEsol": 0.57, "RPBE": 0.46}, "in r²SCAN": {"parts": [{"part": "Ti vacancy", "site's depth under the top": 0.3}], "other atoms far off any site, with that distance": [["Si", 1.94]]}}], "hops, with energies likewise": [{"hop": 1, "from form": 1, "to form": 2, "moves": ["Si goes 1.7 Å, from Si's site to off the sites"], "saddle, eV": {"r²SCAN": 0.41, "PBEsol": 0.39, "RPBE": 0.37}}, {"hop": 2, "from form": 1, "to form": 3, "moves": ["Si goes 1.92 Å, from Si's site to off the sites"], "saddle, eV": {"r²SCAN": 0.73, "PBEsol": 0.69, "RPBE": 0.67}}, {"hop": 3, "from form": 2, "to form": 3, "moves": ["Ti goes 4.78 Å, from Ti's site to Ti's site"], "saddle, eV": {"r²SCAN": 1.62, "PBEsol": 1.76, "RPBE": 1.59}, "r²SCAN Vineyard prefactor from form 1, THz": 88.0}, {"hop": 4, "from form": 1, "to form": 1, "moves": ["Ti goes 3.44 Å, from Ti's site to Ti's site"], "saddle, eV": {"r²SCAN": 1.69, "PBEsol": 1.74, "RPBE": 1.63}, "r²SCAN Vineyard prefactor from form 1, THz": 64.0}], "directions": {"along [001]": {"the hops in one period of r²SCAN's route, each in some orientation and sense": [4, 1, 3, 2], "limiting hop": {"r²SCAN": 4, "PBEsol": 3, "RPBE": 4}, "migration barrier, eV": {"r²SCAN": 1.69, "PBEsol": 1.76, "RPBE": 1.63, "spread": "0.12 eV, or 7% of their mean size"}, "activation energy, with its formation, eV": {"r²SCAN": 2.17, "PBEsol": 2.31, "RPBE": 2.06, "spread": "0.25 eV, or 12% of their mean size"}, "rates": {"r²SCAN unstable mode, i THz": 2.5, "r²SCAN Vineyard prefactor from form 1, in the fixed cell, THz": 64.0, "prefactor in a method with another limiting hop or lowest form, from r²SCAN's vibrations of those, as used, THz": {"PBEsol": 88.0}, "log10 of the passages over one such saddle each way, per second, over the number of defects in the lowest form": {"100 °C": {"r²SCAN": -9.0, "PBEsol": -9.8, "RPBE": -8.2, "spread": 1.6}, "300 °C": {"r²SCAN": -1.0, "PBEsol": -1.5, "RPBE": -0.5, "spread": 1.0}, "400 °C": {"r²SCAN": 1.2, "PBEsol": 0.8, "RPBE": 1.6, "spread": 0.8}}}, "log10 of the defect's own diffusion coefficient at 300 °C, in cm²/s": {"r²SCAN": -15.7, "PBEsol": -16.4, "RPBE": -15.3}, "log10 of δD, in cm³/s": {"100 °C": {"r²SCAN": -37.8, "PBEsol": -39.8, "RPBE": -36.3, "spread": 3.5}, "300 °C": {"r²SCAN": -27.6, "PBEsol": -28.9, "RPBE": -26.6, "spread": 2.3}, "400 °C": {"r²SCAN": -24.8, "PBEsol": -25.9, "RPBE": -24.0, "spread": 1.9}}, "limiting saddle, in r²SCAN": {"moving atoms": [{"element": "Ti", "off the straight line": 0.98, "neighbours": {"Si": "1 at 2.53, 1 at 2.55, 1 at 2.70, 1 at 2.81, 1 at 3.01", "Ti": "1 at 2.61"}, "Bader charge": 1.15, "moment": -1.06}], "structure": {"elements, in order": "Si24Ti24Si24Ti23", "positions": [[14.2464, -2.967, 6.5], [3.2169, 0.2862, 6.5], [10.7012, -3.5393, 8.3157], [11.7516, -0.2862, 8.3157], [14.2464, -2.967, 10.1314], [3.2169, 0.2862, 10.1314], [9.2569, 3.5393, 6.5], [8.2065, 0.2862, 6.5], [5.7117, 2.967, 8.3157], [16.7412, -0.2862, 8.3157], [9.2569, 3.5393, 10.1314], [8.2065, 0.2862, 10.1314], [14.2464, 3.5393, 6.5], [13.196, 0.2862, 6.5], [10.7012, 2.967, 8.3157], [1.7726, -0.2862, 8.3157], [14.2464, 3.5393, 10.1314], [13.196, 0.2862, 10.1314], [9.2569, -2.967, 6.5], [18.1855, 0.2862, 6.5], [5.7117, -3.5393, 8.3157], [6.7621, -0.2862, 8.3157], [9.2569, -2.967, 10.1314], [18.1855, 0.2862, 10.1314], [11.8336, -2.1087, 6.5], [10.6193, -5.3618, 6.5], [13.1141, -4.3977, 8.3157], [14.3284, -1.1445, 8.3157], [11.8336, -2.1087, 10.1314], [10.6193, -5.3618, 10.1314], [6.8441, 4.3976, 6.5], [5.6298, 1.1445, 6.5], [8.1245, 2.1086, 8.3157], [9.3388, 5.3618, 8.3157], [6.8441, 4.3976, 10.1314], [5.6298, 1.1445, 10.1314], [11.8336, 4.3976, 6.5], [10.6193, 1.1445, 6.5], [13.1141, 2.1086, 8.3157], [4.3493, -1.1445, 8.3157], [11.8336, 4.3976, 10.1314], [10.6193, 1.1445, 10.1314], [6.8441, -2.1087, 6.5], [15.6088, 1.1445, 6.5], [8.1245, -4.3977, 8.3157], [9.3388, -1.1445, 8.3157], [6.8441, -2.1087, 10.1314], [15.6088, 1.1445, 10.1314], [10.7237, -3.5348, 11.9495], [11.7455, -0.2832, 11.9518], [14.1835, -3.1617, 13.9187], [3.3069, 0.151, 13.8185], [10.4656, -3.5214, 15.6602], [11.892, -0.256, 15.6868], [5.6785, 3.0101, 11.9653], [16.7326, -0.2773, 11.9362], [9.2631, 3.5479, 13.7496], [8.182, 0.2666, 13.7617], [5.7963, 3.185, 15.7111], [16.902, -0.2217, 15.6644], [10.7029, 2.9661, 11.9484], [1.8054, -0.2453, 11.9657], [14.2614, 3.731, 13.8513], [13.1604, 0.2824, 13.7512], [10.5554, 3.0422, 15.6701], [1.9727, -0.1297, 15.7071], [5.668, -3.5221, 11.9708], [6.7626, -0.311, 11.9309], [9.258, -2.9629, 13.7363], [18.1648, 0.2998, 13.7393], [5.5435, -3.5452, 15.6614], [6.818, -0.2186, 15.6998], [13.1246, -4.4168, 11.9282], [14.3156, -1.1709, 11.9871], [11.8177, -2.0971, 13.8256], [10.6118, -5.3191, 13.7885], [14.3873, -1.1247, 15.3836], [8.1127, 2.1042, 11.9529], [9.3678, 5.3762, 11.9531], [6.8642, 4.4356, 13.7695], [5.69, 1.1575, 13.6955], [8.0895, 2.1048, 15.4261], [9.4754, 5.4374, 15.406], [13.1214, 2.1127, 11.966], [4.3536, -1.1508, 11.8778], [11.792, 4.4197, 13.7585], [10.5994, 1.158, 13.8149], [13.0576, 2.1427, 15.4035], [4.356, 1.1212, 15.9351], [8.1111, -4.3842, 11.9476], [9.3356, -1.1499, 11.9543], [6.8574, -2.0952, 13.7891], [15.5721, 1.1373, 13.7637], [8.0021, -4.3332, 15.4116], [9.3718, -1.1476, 15.4543]]}}}, "across [001]": {"the hops in one period of r²SCAN's route, each in some orientation and sense": [3, 2, 1, 3, 2, 1], "limiting hop": {"r²SCAN": 3, "PBEsol": 4, "RPBE": 3}, "migration barrier, eV": {"r²SCAN": 1.62, "PBEsol": 1.74, "RPBE": 1.59, "spread": "0.15 eV, or 9% of their mean size"}, "activation energy, with its formation, eV": {"r²SCAN": 2.11, "PBEsol": 2.3, "RPBE": 2.02, "spread": "0.28 eV, or 13% of their mean size"}, "rates": {"r²SCAN unstable mode, i THz": 2.0, "r²SCAN Vineyard prefactor from form 1, in the fixed cell, THz": 88.0, "prefactor in a method with another limiting hop or lowest form, from r²SCAN's vibrations of those, as used, THz": {"PBEsol": 64.0}, "log10 of the passages over one such saddle each way, per second, over the number of defects in the lowest form": {"100 °C": {"r²SCAN": -8.0, "PBEsol": -9.7, "RPBE": -7.6, "spread": 2.1}, "300 °C": {"r²SCAN": -0.3, "PBEsol": -1.5, "RPBE": -0.1, "spread": 1.4}, "400 °C": {"r²SCAN": 1.8, "PBEsol": 0.8, "RPBE": 2.0, "spread": 1.2}}}, "log10 of the defect's own diffusion coefficient at 300 °C, in cm²/s": {"r²SCAN": -15.2, "PBEsol": -16.2, "RPBE": -14.9}, "log10 of δD, in cm³/s": {"100 °C": {"r²SCAN": -37.1, "PBEsol": -39.5, "RPBE": -35.8, "spread": 3.7}, "300 °C": {"r²SCAN": -27.1, "PBEsol": -28.7, "RPBE": -26.3, "spread": 2.4}, "400 °C": {"r²SCAN": -24.4, "PBEsol": -25.7, "RPBE": -23.6, "spread": 2.1}}, "limiting saddle, in r²SCAN": {"moving atoms": [{"element": "Ti", "off the straight line": 0.67, "neighbours": {"Si": "1 at 2.41, 2 at 2.66", "Ti": "1 at 2.83, 1 at 3.01"}, "Bader charge": 1.04, "moment": 1.27}], "structure": {"elements, in order": "Si24Ti24Si24Ti23", "positions": [[14.2464, -2.967, 6.5], [3.2169, 0.2862, 6.5], [10.7012, -3.5393, 8.3157], [11.7516, -0.2862, 8.3157], [14.2464, -2.967, 10.1314], [3.2169, 0.2862, 10.1314], [9.2569, 3.5393, 6.5], [8.2065, 0.2862, 6.5], [5.7117, 2.967, 8.3157], [16.7412, -0.2862, 8.3157], [9.2569, 3.5393, 10.1314], [8.2065, 0.2862, 10.1314], [14.2464, 3.5393, 6.5], [13.196, 0.2862, 6.5], [10.7012, 2.967, 8.3157], [1.7726, -0.2862, 8.3157], [14.2464, 3.5393, 10.1314], [13.196, 0.2862, 10.1314], [9.2569, -2.967, 6.5], [18.1855, 0.2862, 6.5], [5.7117, -3.5393, 8.3157], [6.7621, -0.2862, 8.3157], [9.2569, -2.967, 10.1314], [18.1855, 0.2862, 10.1314], [11.8336, -2.1087, 6.5], [10.6193, -5.3618, 6.5], [13.1141, -4.3977, 8.3157], [14.3284, -1.1445, 8.3157], [11.8336, -2.1087, 10.1314], [10.6193, -5.3618, 10.1314], [6.8441, 4.3976, 6.5], [5.6298, 1.1445, 6.5], [8.1245, 2.1086, 8.3157], [9.3388, 5.3618, 8.3157], [6.8441, 4.3976, 10.1314], [5.6298, 1.1445, 10.1314], [11.8336, 4.3976, 6.5], [10.6193, 1.1445, 6.5], [13.1141, 2.1086, 8.3157], [4.3493, -1.1445, 8.3157], [11.8336, 4.3976, 10.1314], [10.6193, 1.1445, 10.1314], [6.8441, -2.1087, 6.5], [15.6088, 1.1445, 6.5], [8.1245, -4.3977, 8.3157], [9.3388, -1.1445, 8.3157], [6.8441, -2.1087, 10.1314], [15.6088, 1.1445, 10.1314], [10.721, -3.5154, 11.9498], [11.7609, -0.2546, 11.9831], [14.1463, -3.1369, 13.8615], [3.1967, 0.2902, 13.7317], [10.5279, -3.6229, 15.6952], [11.9211, -0.161, 15.7257], [5.6729, 2.9659, 11.9677], [16.7605, -0.286, 11.9529], [9.251, 3.7561, 13.8243], [8.2322, 0.2897, 13.774], [5.5426, 2.9896, 15.7093], [16.7931, -0.1947, 15.6576], [10.6503, 2.9772, 11.9632], [1.7723, -0.2777, 11.9287], [14.3178, 3.5181, 13.694], [13.193, 0.3531, 13.814], [10.5158, 3.1509, 15.7294], [2.071, -1.6084, 16.2647], [5.7423, -3.5418, 11.921], [6.7774, -0.2715, 11.9611], [9.276, -3.0099, 13.7669], [18.2424, 0.0601, 13.8546], [5.5894, -3.5256, 15.6314], [6.9759, -0.2598, 15.702], [13.1056, -4.4089, 11.9079], [14.325, -1.1636, 11.9978], [11.8159, -2.0594, 13.8406], [10.6077, -5.3376, 13.7145], [14.4015, -1.1754, 15.4285], [8.1223, 2.1258, 11.9816], [9.3522, 5.3672, 11.885], [6.7366, 4.3921, 13.7599], [5.6638, 1.131, 13.8221], [8.0535, 2.1883, 15.4086], [12.3978, 7.5102, 15.8974], [13.0904, 2.1254, 11.9388], [4.3549, -1.1409, 11.9464], [11.892, 4.396, 13.6761], [10.6161, 1.227, 13.8457], [13.0214, 2.3536, 15.4937], [4.4356, -1.1777, 15.3943], [8.143, -4.4378, 11.9778], [9.3561, -1.1501, 11.9673], [6.8869, -2.1025, 13.7875], [15.6215, 1.1613, 13.7362], [8.0276, -4.472, 15.3871], [9.4617, -1.1629, 15.433]]}}}}, "for reference, copper's vacancy on (111), calculated alike": {"migration barrier, eV": {"r²SCAN": 0.74, "PBEsol": 0.75, "RPBE": 0.63}, "activation energy, with its formation, eV": {"r²SCAN": 1.61, "PBEsol": 1.68, "RPBE": 1.35}}, "doubts": ["Some of these results are doubtful; see the notes after them."], "notes_on_the_results": {"doubts": ["Some of its structures, but not all, have moments on the slab's held underside, and their magnetism lowers them by up to 0.12 eV in r²SCAN. So that much of its energies' differences may not be the defect's own.", "The search found other magnetic states, lower by up to 0.12 eV in r²SCAN and 0.02 eV in RPBE. Their energies are used, but their structures weren't relaxed again. r²SCAN tends to overstate metals' magnetism.", "In r²SCAN the Si adatom on (010) forms for under 0.15 eV, so in equilibrium this face wouldn't stay as it was cut."]}, "run_times": ["r²SCAN relaxation of the crystal, and its stresses in each functional, in the DFT code (8 atoms): 76 s on 16 vCPUs (AMD EPYC).", "r²SCAN relaxation of the clean face in the DFT code (24 atoms): 14 s on 16 vCPUs (AMD EPYC).", "r²SCAN relaxation, 5 runs (95 to 96 atoms): 9 to 19 s each on one H100.", "r²SCAN single point, with a search for lower electronic states, in the DFT code, 8 runs (95 to 96 atoms): 39 to 59 s each on one H100.", "PBEsol single point, with a search for lower electronic states, in the DFT code, 8 runs (95 to 96 atoms): 15 to 29 s each on one H100.", "RPBE single point, with a search for lower electronic states, in the DFT code, 8 runs (95 to 96 atoms): 16 to 32 s each on one H100.", "r²SCAN vibrations in the DFT code (96 atoms): 63 s on one H100.", "search for forms and paths on a learned potential (95 atoms): 1,052 s on 16 vCPUs (Intel Xeon).", "r²SCAN single points on proposed structures in the DFT code, 6 runs (95 atoms): 8 to 23 s each on one H100.", "r²SCAN climbing-image elastic band in the DFT code, 5 runs (95 atoms): 22 to 55 s each on one H100.", "r²SCAN vibrations, for some of the atoms, in the DFT code, 9 runs (95 atoms): 124 to 172 s each on one H100.", "search for forms and paths on a learned potential (95 atoms): 1,023 s on 32 vCPUs (AMD EPYC)."]}